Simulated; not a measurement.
{"title": "HF breaking the Si–N back bond of (*N)₃Si(NH₂), with H₂O as the proton's relay, on β-Si₃N₄(10-10) with 4.5 NH₂ and 4.5 NH per nm²", "sort": "cleavage of a back bond", "process": "chemical etching, by neutral molecules or atoms in a vacuum, with no ions, light or solvent", "equation": "(*N)₃Si(NH₂) + HF(g) + H₂O(g) → (*N)₂SiF(NH₂) + *NH + H₂O(g)", "notation": "A star marks an atom that is bound to the rest of the solid, a dot a dangling bond, and (g) one molecule or atom in the gas.", "surface": "β-Si₃N₄(10-10) with 4.5 NH₂ and 4.5 NH per nm².", "molecules": ["HF, hydrogen fluoride", "H₂O, water"], "series": [{"series": "A molecule breaks one of a surface atom's bonds (the etchant: HF; the surface: β-Si₃N₄(10-10) with 4.5 NH₂ and 4.5 NH per nm²; the site: 1; the bond: to *N (a back bond); the atom's end groups: (NH₂); the atom's bonds to the solid: 3)", "what_changes": "the proton's relay", "here": "H₂O"}, {"series": "A molecule breaks one of a surface atom's bonds (the etchant: HF; the proton's relay: H₂O; the surface: β-Si₃N₄(10-10) with 4.5 NH₂ and 4.5 NH per nm²; the site: 1; the bond: to *N (a back bond); the atom's bonds to the solid: 3)", "what_changes": "the atom's end groups", "here": "(NH₂)"}, {"series": "A molecule breaks one of a surface atom's bonds (the etchant: HF; the proton's relay: H₂O; the atom's end groups: (NH₂); the atom's bonds to the solid: 3; the kind of bond: one to the solid)", "what_changes": "the surface and its site, and where an atom has unlike bonds the one that breaks", "here": "β-Si₃N₄(10-10) with 4.5 NH₂ and 4.5 NH per nm²; site 1; (*N)₃Si(NH₂); bond to *N (a back bond)"}], "method": {"slab": "The slab was cut from the bulk crystal, with six planes of Si. Its lowest layers are held at the bulk's places, and their cut bonds are capped with H. Its top was annealed with the learned potential PET-MAD-S 1.6, and r²SCAN+rVV10 then chose among several forms. For this record DFT relaxed all but the 48 held atoms of the slab's 120 (Si₃₆N₅₄H₃₀), in a periodic cell of 11.56 by 11.56 Å at 98° (1.32 nm²) that is 22.5 Å high. The cell's sides and the held atoms' places were set beforehand, with our DFT code, another plane-wave PAW code.", "dft": "Plane-wave PAW DFT in VASP 6.6.1, with a cutoff of 500 eV, the Γ point alone, Gaussian smearing of 0.01 eV and a dipole correction. Each gas is one molecule in a box, at the same cutoff. The PAW datasets are VASP's F_GW_new, H_GW, N_GW_new, O_GW_new and Si, whose projectors are applied in real space on slabs. Structures were converged on r²SCAN+rVV10's own forces, to 0.03 eV/Å unless a doubt says otherwise, by our optimiser, in which a learned potential only chooses the next point. Each energy is then a single point from a fresh start, with its total moment held at a whole number. Where a closed shell on a slab had orbitals that polarise easily, or a narrow gap, a start with opposed moments was tried too, and a triplet if that won, if the gap was narrow or, in r²SCAN+rVV10, if one atom had filled and empty levels close together. A molecule with a small gap was tried at other total moments. Other methods began from r²SCAN+rVV10's moments, and on a slab kept an open shell's total. The lowest state is given, and that search can miss a lower one. The values in HSE06-D3(BJ), rev-vdW-DF2 and RPBE are such single points on r²SCAN+rVV10's structures, and not those methods' own minima or saddles. RPBE has no dispersion term, so can put a state that dispersion binds, as it does a large adsorbed molecule, far too high. Short launches in RPBE start each run, seed its spins, and print the charges of r²SCAN+rVV10's orbitals, which they then hold still. Their energies and forces, of which VASP can warn, aren't used. HSE06's exact exchange is on VASP's coarser grid (PRECFOCK = Fast), which by an estimate puts about 1% of such cases off by 0.02 to 0.05 eV, or over 10% of a small value.", "search": "Paths were searched with the potential PET-MAD (PET-MAD-S 1.6, learned from r²SCAN without spin), with D3(BJ) added. From 3 choices of reacting atoms it relaxed 240 poses with the bonds half made, tried to climb from 31 of them to saddles, and drove the bonds from 78 other starts, and found 0 paths. A path, or another reaction altogether, may exist. Beside those counts, a second search from 32 new starts, with another learned potential, offered DFT no further path. The lowest product was also sought by a second search, from new starts.", "zero_point_terms": "They are harmonic, from the vibrations of 14 atoms at and around the reacting bonds, with all the others held. DFT's are from central differences of 0.03 Å, which soften the turning of an X–H, so that a free H₂'s or HF's reads up to about 200i cm⁻¹. "}, "known_errors": ["Where 17 saddles from the same search were set against experiments, mostly for small molecules on silicon and metals, r²SCAN+rVV10's energy from the gas was off by 0.38 eV on average (70% of their mean size), and too low in 16. Against seven measured activation energies of eliminations from silanes, halodisilanes and germanes in the gas, r²SCAN+rVV10 with zero-point terms was off by 0.18 eV on average (8%), and missed our mark on the changes between like reactions (0.28 eV off, or about 100% of their mean size). On those molecules ωB97M-V (7%) and CCSD(T) (5%) met our marks. The highest step of one atom's removal didn't predict the measured activation energies of eight whole etches of Si and SiO₂, and missed our mark. Three of those, all by halogens or their atoms, had a stage for which no path to a stable product was found, and the other five were off by 0.8 eV on average (about 80%). These checks, and any counts of repeated searches, are from calculations in our DFT code, another code. The quickest 26 of 28 steps that were searched afresh in both codes had the same sort of outcome, though in one a search found only a part of the path. Their r²SCAN+rVV10 barriers and other energies differed by a mean 0.018 eV (under 2%), and by at most 0.05 eV but for two reaction energies (0.13 and 0.28 eV), whose searches probably found different products. The other 2 weren't compared.", "In a random 44 steps with a whole barrier, a harder search from another seed moved that by a mean 0.04 eV (3%), and lowered no highest saddle by over 0.05 eV, but in two it found only a barrier 0.3 or 0.5 eV (5 or 48%) higher. Of eight with a partial or stray path, it lowered one by 1.05 eV (75% of those barriers' mean). Of 11 with no barrier, it gave a saddle in one. ", "Energies are electronic ones, extrapolated to no smearing, with no zero-point, thermal or entropy terms and no spin–orbit coupling. They hold for this slab and coverage, and the slab's size wasn't varied for this case."], "reacting_bonds": {"mechanism_searched": "The reacting Si atom gains F, and the N atom from which it parts gains H. The proton goes by way of H₂O, which takes it and gives up one of its own.", "where_the_product's_search_began": "by a relay", "bonds_to_form": ["Si79–F121", "O123–H122", "N65–H124"], "bonds_to_break": ["F121–H122", "O123–H124", "Si79–N65"]}, "outcome": "No path for this step was found, so the barrier is unknown. The search ended thus: “The search with the potential found no path.” The product is the lowest that a separate search with the potential found, relaxed by DFT. That was the first search's, and a lower one was then found.", "values": [{"quantity": "barrier", "definition": "No path was found.", "eV": null}, {"quantity": "reaction energy", "definition": "The energy of the products apart less that of the reactants apart. It's negative where the step releases energy.", "eV": {"r²SCAN+rVV10": -0.6, "HSE06-D3(BJ)": -0.38, "rev-vdW-DF2": -0.48, "RPBE": -0.17}, "agreement": "The slab's 3 methods with dispersion agree on the sign, and span 0.22 eV, or 37% of r²SCAN+rVV10's value. RPBE, without dispersion, has the same sign as r²SCAN+rVV10.", "zero_point_term_to_add_eV": {"r²SCAN+rVV10": 0.11}}, {"quantity": "reaction energy to the lowest product found", "definition": "The same equation's energy, to the lowest product of a separate search over sites and conformers, which a learned potential proposed and DFT relaxed. No path to that product was calculated. This case's series take this value. Its route or site: by a relay. In it N65 is bonded to H124, Si59 and Si58; Si79 is bonded to F121, N103, N67 and N69; F121 is bonded to Si79; H124 is bonded to N65.", "eV": {"r²SCAN+rVV10": -0.85, "HSE06-D3(BJ)": -0.63, "rev-vdW-DF2": -0.77, "RPBE": -0.45}, "agreement": "The slab's 3 methods with dispersion agree on the sign, and span 0.22 eV, or 26% of r²SCAN+rVV10's value. RPBE, without dispersion, has the same sign as r²SCAN+rVV10."}], "states": {"about": "All of these are r²SCAN+rVV10's, unless a key names another method. An atom's number is its place in the cell, and a bonded neighbour is any atom within about 1.3 times the sum of the covalent radii, which at a saddle can be a mere contact. Stiff vibrations are the harmonic ones above 1300 cm⁻¹, of the atoms around the reacting bonds alone. A slab's gap and edges are those of the whole thin slab at its k-points, surface states and underside included, so they aren't the material's own. Where a molecule has no bound empty level, its LUMO is a state of its box. The dipole is the whole cell's, and is positive where its positive end is on top. Bader's charges are from VASP's smooth valence density, in basins that critic2 found, and in tests lay up to 0.23 e from those of our DFT code (about 6% of Si's, and 10% of H's). ", "in_order": [{"state": "the surface before the step", "is": "a minimum", "lengths_Å": {"Si79–N65": 1.73}, "stiff_vibrations_per_cm": [1589, 3427, 3531], "bonded_neighbours_Å": {"N65": "Si79 1.73, Si58 1.73, Si59 1.74", "Si79": "N103 1.73, N67 1.73, N65 1.73, N69 1.74"}, "bader_charges_e": {"N65": -2.32, "Si79": 3.1}, "gap_eV": {"r²SCAN+rVV10": 4.13, "HSE06-D3(BJ)": 4.68}, "band_edges_from_the_vacuum_eV": {"r²SCAN+rVV10": {"highest_filled": -4.84, "lowest_empty": -0.72}, "HSE06-D3(BJ)": {"highest_filled": -5.51, "lowest_empty": -0.84}}, "dipole_e_Å": 0.64}, {"state": "the first arriving gas", "is": "a molecule of HF", "lengths_Å": {"F121–H122": 0.92}, "stiff_vibrations_per_cm": [4055], "bonded_neighbours_Å": {"F121": "H122 0.92", "H122": "F121 0.92"}, "bader_charges_e": {"F121": -0.77, "H122": 0.77}, "homo_lumo_gap_eV": {"r²SCAN+rVV10": 9.72, "HSE06-D3(BJ)": 10.73}}, {"state": "the second arriving gas", "is": "a molecule of H₂O", "lengths_Å": {"O123–H124": 0.96}, "stiff_vibrations_per_cm": [1629, 3778, 3882], "bonded_neighbours_Å": {"O123": "H124 0.96, H125 0.96", "H124": "O123 0.96"}, "bader_charges_e": {"O123": -1.25, "H124": 0.62}, "homo_lumo_gap_eV": {"r²SCAN+rVV10": 7.19, "HSE06-D3(BJ)": 7.95}}, {"state": "the surface after the step", "is": "a minimum", "lengths_Å": {"Si79–F121": 1.62, "N65–H124": 1.02, "Si79–N65": 2.98}, "stiff_vibrations_per_cm": [1547, 3472, 3510, 3609], "bonded_neighbours_Å": {"N65": "H124 1.02, Si59 1.71, Si58 1.71", "Si79": "F121 1.62, N103 1.71, N67 1.73, N69 1.74", "F121": "Si79 1.62", "H124": "N65 1.02"}, "bader_charges_e": {"N65": -2.02, "Si79": 3.13, "F121": -0.87, "H124": 0.48}, "gap_eV": {"r²SCAN+rVV10": 4.23, "HSE06-D3(BJ)": 4.84}, "band_edges_from_the_vacuum_eV": {"r²SCAN+rVV10": {"highest_filled": -5.01, "lowest_empty": -0.78}, "HSE06-D3(BJ)": {"highest_filled": -5.66, "lowest_empty": -0.82}}, "dipole_e_Å": 0.52}, {"state": "the leaving gas", "is": "a molecule of H₂O", "lengths_Å": {"O123–H122": 0.96}, "stiff_vibrations_per_cm": [1637, 3781, 3884], "bonded_neighbours_Å": {"H122": "O123 0.96", "O123": "H122 0.96, H125 0.96"}, "bader_charges_e": {"H122": 0.62, "O123": -1.23}, "homo_lumo_gap_eV": {"r²SCAN+rVV10": 7.2, "HSE06-D3(BJ)": 7.96}}]}, "structures": {"about": "Positions in Å of the reacting groups and the atoms that hold them, with the vacuum along +z. The minima and saddles are r²SCAN+rVV10's. The slab is periodic in its plane, so two bonded atoms may be printed a cell apart.", "the surface before the step": "Si58 -1.38 8.36 11.67; Si59 0.80 6.45 11.67; N65 0.25 8.02 12.14; N67 2.96 8.84 12.37; N69 0.77 10.75 12.37; Si79 1.33 9.18 12.84; N103 1.28 8.92 14.55", "the surface after the step": "Si58 -1.42 8.35 11.65; Si59 0.80 6.42 11.65; N65 0.17 7.94 12.13; N67 3.05 8.96 12.50; N69 0.87 10.83 12.51; Si79 1.97 9.89 13.49; N103 2.87 10.75 14.66; F121 1.07 8.95 14.45; H124 0.23 8.00 13.15"}, "run_times": ["search for the lowest product with the learned potential PET-MAD and D3(BJ), 2 runs (122 to 125 atoms): 706 to 781 s each on 16 vCPUs (AMD EPYC).", "search for the step's paths with the learned potential PET-MAD and D3(BJ), 2 runs (125 atoms): 15,047 to 15,402 s each on 16 vCPUs (AMD EPYC, Intel Xeon).", "starts for a second search with the learned potential PET-MAD and D3(BJ), 2 runs (125 atoms): 417 to 505 s each on 8 vCPUs (AMD EPYC).", "searches for saddles and their ends with a learned potential, and not DFT, 2 runs (125 atoms): 105 to 150 s each on one shared H100.", "r²SCAN+rVV10 relaxation in VASP, with the learned potential PET-MAD choosing the steps, 8 runs (120 to 122 atoms): 160 to 550 s each on 32 vCPUs (AMD EPYC).", "r²SCAN+rVV10 single point in VASP, after a rough start in RPBE, 8 runs (120 to 122 atoms): 194 to 281 s each on 32 vCPUs (AMD EPYC, Intel Xeon).", "r²SCAN+rVV10 relaxation of a molecule in VASP, with the learned potential PET-MAD choosing the steps, 3 runs (2 to 3 atoms): 79 to 112 s each on 8 vCPUs (AMD EPYC).", "r²SCAN+rVV10 single point of a molecule in VASP, after a rough start in RPBE, 3 runs (2 to 3 atoms): 91 to 96 s each on 8 vCPUs (AMD EPYC).", "first guesses at the step's saddles with the learned potential PET-MAD and D3(BJ) (122 atoms): 367 s on 16 vCPUs (AMD EPYC).", "relaxations with a learned potential, and not DFT (122 atoms): 41 s on one shared H100.", "checks of the proposed structures with the learned potential PET-MAD and D3(BJ) (122 atoms): 28 s on 8 vCPUs (Intel Xeon).", "rev-vdW-DF2 single point in VASP, after a rough start in RPBE, 3 runs (120 to 122 atoms): 135 to 146 s each on 16 vCPUs (AMD EPYC, Intel Xeon).", "RPBE single point in VASP, after a rough start in RPBE, 3 runs (120 to 122 atoms): 142 to 180 s each on 16 vCPUs (AMD EPYC).", "HSE06-D3(BJ) single point in VASP, after a rough start in RPBE, 3 runs (120 to 122 atoms): 120 to 435 s each on 32 vCPUs (AMD EPYC, Intel Xeon).", "rev-vdW-DF2 single point of a molecule in VASP, after a rough start in RPBE, 3 runs (2 to 3 atoms): 34 to 38 s each on 8 vCPUs (AMD EPYC, Intel Xeon).", "RPBE single point of a molecule in VASP, after a rough start in RPBE, 3 runs (2 to 3 atoms): 17 to 20 s each on 8 vCPUs (AMD EPYC, Intel Xeon).", "HSE06-D3(BJ) single point of a molecule in VASP, after a rough start in RPBE, 3 runs (2 to 3 atoms): 25 to 30 s each on 8 vCPUs (AMD EPYC, Intel Xeon).", "r²SCAN+rVV10 force constants by finite differences in VASP, 2 runs (120 to 122 atoms): 2,603 to 4,441 s each on 32 vCPUs (AMD EPYC).", "r²SCAN+rVV10 force constants by finite differences in VASP, 3 runs (2 to 3 atoms): 263 to 425 s each on 8 vCPUs (AMD EPYC, Intel Xeon)."]}